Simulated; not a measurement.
{"formula": "Sc2Te3", "space_group": "Fddd", "property": "barrier to an ion's migration", "of": {"ion": "Sc", "charge": 3, "mechanism": "vacancy", "path": "the easiest"}, "method": {"name": "HSE06 in a supercell, on paths from nudged elastic bands in the learned potential PET-MAD", "program": "The DFT code, with UPET 0.3.1 and ASE 3.30 for the paths", "known_error": "In our tests on 21 barriers of charged defects in insulators, nearly all of them vacancies, HSE06 missed the measured one by 0.16 eV on average and was too low in 17, where r²SCAN missed by 0.13 eV; none of those had a charge of over 2, for which supercells err more."}, "notes": ["The barrier is the least energy, above the lowest form of one isolated vacancy, at which the hops that were found join into an endless path. The energy to make the vacancy, its binding to other defects, and zero-point motion are left out.", "The potential's own figures and the size corrections come from structures that the learned potential PET-MAD relaxed and DFT didn't. The potential was trained on r²SCAN, and has no notion of charge.", "Each energy has its own size correction, for the strain between the defect and its periodic copies, which the potential finds in a cell of 240 atoms. By a sum over point charges, the charge's interaction with its copies makes the barrier too high by about 0.8 eV divided by the static permittivity, which wasn't calculated.", "HSE06 samples the supercell's whole zone with a mesh of 3 k-points.", "An element's sites are numbered in the order in which the structure lists them.", "The search follows a limited number of forms and hops, and can miss a lower path.", "Fixed settings of the search for hops, unless a run says otherwise: BFGS relaxes the defect's forms to 0.015 eV/Å or for 150 steps, whichever comes first. Each hop is first relaxed halfway along, in up to 5 of the roomiest ways past the atoms in between. Only hops that may bear on a barrier, and a few more, get a band, by one of those ways. Another way gets one only if its middle lies below that band's top, so a lower way can be missed. A band starts with 5 to 9 images between its ends, and has springs of 1 eV/Å² and the improved tangent. FIRE moves it to 0.3 eV/Å or for 25 steps, and then, with its top image climbing and looser limits for the others, to 0.04 eV/Å or for 80 steps. A band that passes a resting place is split there. A top image that hasn't settled is then moved on its own, by BFGS. A hop is given up if its ends relax to other places, if over 0.12 eV/Å is left on its top image, or if an atom jumps over 2.2 Å between images. In a larger cell BFGS relaxes each form and saddle to 0.01 eV/Å or for 110 steps, with a saddle kept from moving along its band. Any band still running 120 minutes into the search is stopped, and so is any relaxation at 180 minutes.", "Fixed settings of DFT's correction of a hop: it takes up to 10 quasi-Newton steps, which start from the potential's force constants and move no atom over 0.2 Å. They end once the next is predicted to change the energy by under 0.02 eV, or 0.06 after the last that is allowed, and that change is added. A saddle whose first forces reach 0.15 eV/Å (rms) is also tested by a step off it, if any step is left. HSE06 takes its own such steps after the semilocal functional's, from that one's geometry and force constants wherever it has settled the cell.", "The values leave out spin–orbit coupling.", "The remaining notes are on the crystal's structure and ground state.", "With spin–orbit coupling a gap in r²SCAN+rVV10 is usually too narrow, so it needn't be nearer the real one than the gap without."], "caution": "The crystal's structure or ground state is in some doubt; see the notes after the results.", "values": {"barrier_eV": 1.25, "path_crosses_the_crystal": "along a", "hops_calculated_in_DFT": [{"between": "Sc2 and Sc2", "length_Å": 4.13, "direction": "along a", "saddle_above_the_lowest_form_eV": 1.25}], "neighbours_of_the_moving_ion": {"at_the_limiting_saddle": "4 Te at 2.71 to 3.12 Å", "nearest_other_atom_there": "Te at 3.81 Å", "nearest_Te_there_had_they_not_moved": "2.17 to 3.30 Å", "nearest_Te_when_it_is_on_its_lattice_site": "6 at 2.91 Å"}, "size_correction_in_the_barrier_eV": 0.03, "by_the_learned_potential_alone": {"barrier_eV": 1.25, "energies_along_the_limiting_hop_without_size_correction_eV": [0.0, 0.19, 0.83, 1.22, 1.13, 1.06, 1.12, 1.22, 0.82, 0.21, 0.01], "limiting_hop_bows_by_Å": 1.2}}, "structure": {"origin_choice": 2, "cell": {"a": 8.255, "b": 11.661, "c": 24.681}, "sites": [["Sc", "16g", 0.125, 0.125, 0.0428], ["Sc", "16g", 0.125, 0.125, 0.3746], ["Te", "16e", 0.378, 0.125, 0.125], ["Te", "32h", 0.1247, 0.3749, 0.5419]], "relaxed_in": "r²SCAN+rVV10", "starting_structure": "a measured one from the Crystallography Open Database"}, "ground_state": {"method": "r²SCAN+rVV10", "program": "dft", "energy_above_hull_meV_per_atom": 0, "magnetic_order": "none"}, "notes_on_the_results": {"notes": ["The supercell has 60 atoms and repeats every 11.7 Å, with the crystal's lattice held. The vacancy is made by removing Sc³⁺, against a uniform background charge, so no polaron goes with it. A real vacancy may take a lower charge than that. The lattice is r²SCAN+rVV10's, and HSE06's own could give another barrier. Nothing is added to HSE06 for the dispersion forces that the ground state's method has. The potential has no notion of charge, so its own energies may be those of another charge.", "As the potential relaxes it, without DFT, the vacancy is lowest at Sc2. It is 0.35 eV higher at Sc1.", "In the potential, and before any correction for the cell's size, the limiting hop has a resting place on the way, 0.16 eV below the saddle.", "For comparison, r²SCAN+rVV10 by the DFT code puts the limiting saddle 1.26 eV above the same form of the vacancy, with the same correction for the cell's size, where HSE06 has 1.25.", "On the vacancy and the saddle as r²SCAN+rVV10 had relaxed them, HSE06 found forces of 0.06 and 0.06 eV/Å (rms), for which the change from relaxing, under 0.02 eV, was only estimated.", "Of 8 candidate hops, the potential has a finished band for each. With no correction for the cell's size, it has the limiting hop's top at 1.22 eV. The lowest hops that this calculation left to the potential are one from Sc1 to Sc1, of 4.06 Å along c, with its top at 1.42 eV; one from Sc2 to Sc1, of 4.11 Å, at 1.48 eV; one from Sc2 to Sc1, of 4.10 Å, at 1.66 eV.", "HSE06's barrier was sought only for the easiest path. In the semilocal functional, the easiest path takes 1.26 eV, and joining hops into one network in all three directions takes 1.79 eV, by a calculation that rests partly on structures which only the potential relaxed.", "In the supercell the potential has 1.22 eV for the saddle that limits its own easiest path, and on the same structures, with no atom moved, a second potential, PET-OMat, has 1.18 eV.", "The remaining notes are on the crystal's structure and ground state.", "In r²SCAN+rVV10, a gap as narrow as this crystal's is often half the real one, or less."]}, "run_times": {"this_property": ["HSE06 single point (20 atoms, 9 k-points): 25 s on 16 vCPUs (AMD EPYC).", "HSE06 single point, 2 runs (59 atoms, 3 k-points, charged cell): 73 to 87 s each on 32 vCPUs (AMD EPYC).", "r²SCAN+rVV10 single point (20 atoms, 9 k-points): 15 s on 4 vCPUs (AMD EPYC).", "r²SCAN+rVV10 single point, 4 runs (59 atoms, 3 k-points, charged cell): 14 to 17 s each on 16 vCPUs (AMD EPYC), summing to 64 s.", "The learned potential PET-MAD, relaxations and nudged elastic bands for a vacancy's hops, then single points of the smaller cell in PET-OMat (59 atoms, at least 8 paths, minima and saddles relaxed again with 239 atoms): 27 min on 16 vCPUs (AMD EPYC).", "The learned potential PET-MAD, finite-difference Hessian to precondition DFT's steps, 2 runs (59 atoms): 56 to 59 s each on 4 vCPUs (AMD EPYC).", "Together these used 9.1 vCPU-hours."]}}